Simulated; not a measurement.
{"defect": "a vacancy of O", "passivant": "F", "place": "6.4 Å into the amorphous InGaZnO₄ from interface 1, amorphous InGaZnO₄ under amorphous SiO₂", "stack": "amorphous SiO₂ on amorphous InGaZnO₄", "series": ["the passivants of one O vacancy (at O231, a vacancy of O) in a stack of amorphous SiO₂ on amorphous InGaZnO₄, by the passivant", "F at the O vacancy of amorphous InGaZnO₄ in a stack of amorphous SiO₂ on amorphous InGaZnO₄, by its depth at interface 1, amorphous InGaZnO₄ under amorphous SiO₂"], "model": "The clean cell has 245 atoms and is 11.0 × 11.0 Å in the plane. It repeats 14 Å of amorphous InGaZnO₄ and 12 Å of amorphous SiO₂, with no vacuum. The periodic stack has 14 Å of amorphous InGaZnO₄ and 12 Å of amorphous SiO₂, with two abrupt interfaces and no hydrogen. Both glasses were melted and quenched together, with walls to keep their cations from mixing, on the learned potential NEP89, and then annealed on the learned potential PET-MAD, while a restraint kept the layers from polarising along the normal. This one was chosen from 8 that r²SCAN relaxed, by their energies, gaps, built-in fields and odd coordinations. r²SCAN aged it by keeping whichever of 644 local disturbances lowered it, and relaxed its atoms and its period at a fixed area. The disorder of so small a cell leaves a built-in field of about 0.6 V/nm in the amorphous SiO₂, in r²SCAN. It is one model of many possible local structures.", "method": "Plane-wave PAW DFT in our DFT code, with waves that fade out about a cutoff of 510 eV and end at 561, the one k-point (¼, ¼, ¼) and 0.01 eV of Gaussian smearing. The meta-GGA r²SCAN and the screened hybrid HSE06 each relaxed all the atoms, at a fixed lattice. The learned potential PET-MAD, which knows no charge, relaxed 50 starts of the bare defect and 46 with the passivant, and proposed their forms. Rough neutral single points, and then the relaxed states' orbitals, suggested which charges could be stable with the Fermi level between about -0.3 and 2.9 eV on HSE06's scale below. No charge past ±4 was tried, nor past ±2 in a cell that differs from the clean one only by an O atom or an added H. r²SCAN relaxed the likeliest forms, and any that were built by rule, with the charge +2, +1 or 0 when bare and +3, +2, +1 or 0 with the passivant. In each charge that the bare defect or the passivated one held, it also relaxed any new form among the lowest two that another learned potential found from those forms and 32 or more distortions. For the bare and the passivated defect that search had two rounds, whose starts and forms are counted together, repeats included. The second had more and other distortions, and handed up to twice as many forms to r²SCAN. In the end, in the model of the images, one Gaussian and its dipole were replaced, unless that gave a lower energy, by three Gaussian charges of either sign, at the defect's centre and 4 Å above and below it, which add up to its own and are fitted to the far atoms' potential. The forms were then ranked again. HSE06 relaxed the lowest of them, and further starts. Each charge's lowest state was then solved again with a free spin and a search for lower electronic states. A charge counts only if it stays at the defect, and its periodic images are removed by this study's own solution of Komsa and Pasquarello's model for layered dielectrics. The single points are only of the charges that HSE06 holds. So small a cell can't show a shallow level. A layer's band edges are calculated apart, in the same functional on a k-mesh, and lined up by the potential at its inner atoms. They are the bulk material's, and lack a thin layer's confinement, though a monolayer's are those of the lone sheet. A crystal's have r²SCAN's shift from spin–orbit coupling, which nothing else has, and a glass's lie in the tails of its bands. No energy has vibrations or temperature.", "known_errors": "Against 10 measured activation energies of H₂'s reaction with dangling bonds and of the H's loss, with zero-point terms, HSE06 was 0.35 eV off on average (16% of their size). That missed our marks, but beat predicting no change between like cases. The others' mean misses were: HISS 0.36 eV (17%), r²SCAN 0.39 eV (18%). At the Si and Ge of a channel, its barriers counted from H₂ in the gas were on average 0.33 eV too low (21%), and its energies to free an H atom 0.48 eV too high (18%). Some of the measured barriers count from H₂ dissolved in the oxide, which could move that first error by 0.1 eV (6%) either way. Those are all in Si, SiGe, SiC or SiO₂, and no other material's, passivant's or step's energy was checked. r²SCAN's anharmonic X–H stretches were on average 2.6% from 12 measured ones, some of them on free surfaces. That failed our check, as it did no better between like cases than predicting no change. Against 10 measured levels of dangling bonds at Si and SiC under SiO₂, HSE06 was 0.58 eV off on average (28% of the gap). That failed our check, as it did no better between like cases than predicting no change. On Si its +1/0 levels were on average 0.31 eV too low (28%), and its 0/−1 levels 0.13 eV too high (12%). On SiC those of a C adatom over a second-layer C, which may not be the measured centre, were 2.01 eV too high (62%). Against 46 measured levels of main-group defects in bulk crystals, placed in the middle of such stacks' channels, HSE06 gave a value for 43, and was 0.13 eV off on average (7% of the gap). That missed our marks, but beat predicting no change between like cases. Against 24 measured levels of transition metals placed likewise, HSE06 was 0.18 eV off on average (13% of the gap). That passed our check. Against 9 measured levels in insulators, which are less surely assigned, HSE06 gave a value for 7, and was 0.54 eV off on average (8% of the insulator's calculated gap), mostly too low. That missed our marks, but beat predicting no change between like cases. Against 36 measured valence offsets at insulators, HSE06 was 0.73 eV off on average (36% of their size), mostly too low. That missed our marks, but beat predicting no change between like cases. HSE06's isotropic hyperfine couplings were a median of 22% from 9 measured ones. That missed our marks, but beat predicting no change between like cases. This stack's HSE06 barrier for holes from amorphous InGaZnO₄ into amorphous SiO₂, as a mean over its interfaces, is 0.81 eV (51%) under one laboratory's measurement. A 4×4 k-mesh moved r²SCAN's formation energies of seven defects by up to 0.03 eV (about 1%) in a stack on Si that is 12 Å wide, and a Si vacancy's by 0.18 eV (about 5%) in one of 11 Å. The search for forms had one round unless the method says two, and it can miss a lower one, above all in a glass. After one round, a harder search put some charge over 0.1 eV lower in r²SCAN in 18 of 70 random defects, by 0.55 eV on average (19% of those formation energies) and up to 1.3. After two, a third round did so in 8 of 50 others, by 0.47 eV on average (23% of those formation energies) and up to 1.0. A state with fewer than two unpaired electrons had our DFT code's light search for lower electronic states, and its standard one lowered none of 180 such states. In 139 defects, VASP's r²SCAN levels on the same structures differed by 0.02 eV on average (0.8% of the first layer's HSE06 gap). In 73 cases drawn at random, a wider search from another seed found a passivated form over 0.1 eV lower in r²SCAN for 21, by up to 3.44 eV (74% of its binding energy). In 69 cases, VASP's r²SCAN binding energy on the same structures differed by 0.03 eV on average (0.5%).", "notes": ["The lone interstitial: In HSE06's charge −1 it brings the new bonds Ga4–O225, In37–F246, Zn45–O140, Zn47–O231, Zn48–O114 and Zn48–F246. Charge +1 is lower in part of the gap, with holes in a new bond between two of the stack's anions beside the F. At the valence edge only the ion is used, since such a glass can trap holes in that way by itself.", "Bare: In r²SCAN charge +2 lies 0.51 eV lower, by its relaxation alone, once the defect has moved to a site nearby, which isn't counted here.", "Bare: No vacancy was annealed. An ionic glass can close up around an ionised one, so charge +2 may reach lower forms, which would raise its levels. In two bulk cells of amorphous IGZO, anneals gained 0.5 to 0.9 eV, though much of that may have been the glass's own ageing.", "Bare: A level within about 1 eV of an edge of amorphous InGaZnO₄ may be that of a carrier which the glass traps by itself, beside the defect.", "Bare: At a level outside the gap of amorphous InGaZnO₄, one of the two charges would in time give its carrier to those bands. It stays at the defect here, since this thin cell's gap is wider or its own atoms hold it.", "With the passivant: Other charges were tried only in r²SCAN, which gave none that HSE06 took up. This cell can't show a shallow level."], "conventions": "Edges, levels and orbitals count from each functional's own valence edge of amorphous InGaZnO₄, where that layer comes nearest to the bare defect, though a lone interstitial inside that layer counts from the edge at its own place. A built-in field makes that edge vary with depth, which moves any energy that changes the charge. A binding energy is what it takes to remove the passivant, and a reaction energy is negative where passivation gives energy off. An energy at an edge or at mid-gap has the Fermi level there in amorphous InGaZnO₄, and each defect in its lowest held charge. Atoms keep their numbers in the clean stack, added ones follow those, and z runs across the layers. Each near atom is at its periodic image nearest the defect, so a bond may cross the cell's edge. An IAO charge is an atom's charge in our DFT code's intrinsic atomic orbitals.", "band_edges_eV": {"HSE06": {"amorphous InGaZnO₄": {"valence": 0.0, "conduction": 2.62}, "amorphous SiO₂": {"valence": -0.36, "conduction": 7.12}}, "HISS": {"amorphous InGaZnO₄": {"valence": 0.0, "conduction": 3.55}, "amorphous SiO₂": {"valence": -0.48, "conduction": 8.07}}, "TASK": {"amorphous InGaZnO₄": {"valence": 0.0, "conduction": 2.47}, "amorphous SiO₂": {"valence": -0.55, "conduction": 7.95}}, "r²SCAN": {"amorphous InGaZnO₄": {"valence": 0.0, "conduction": 1.51}, "amorphous SiO₂": {"valence": -0.35, "conduction": 6.01}}}, "binding_energy_eV": {"against a free F atom": {"with both in charge +1": {"HSE06": 5.9, "HISS": 6.2, "r²SCAN": 6.1}, "at the valence edge": {"HSE06": 2.89, "HISS": 2.58, "r²SCAN": 4.1}, "at mid-gap": {"HSE06": 4.2, "HISS": 4.35, "r²SCAN": 4.85}, "at the conduction edge": {"HSE06": 5.43, "HISS": 5.35, "r²SCAN": 5.61}}, "against interstitial F, as found at one place 5.1 Å into the amorphous InGaZnO₄": {"at the valence edge, with that as the fluoride ion": {"HSE06": 2.26, "r²SCAN": 2.16}, "at mid-gap, with that as the fluoride ion": {"HSE06": 2.26, "r²SCAN": 2.16}, "at the conduction edge, with that as the fluoride ion": {"HSE06": 2.18, "r²SCAN": 2.16}, "at mid-gap, with that in its lowest charge, which in HSE06 is +1": {"HSE06": 1.85, "r²SCAN": 2.16}}}, "reaction_energy_at_mid-gap_eV": {"exchanging atoms with F₂ molecules": {"HSE06": -3.42, "HISS": -3.71, "r²SCAN": -4.0}, "from HF, giving off 1/2 H₂": {"HSE06": -0.52, "HISS": -0.66, "r²SCAN": -1.18}}, "effect on the gap of amorphous InGaZnO₄": {"bare, it has a deep level in the gap; with the passivant, it has the charge +1 across the gap, as a fixed charge or an ionised donor": ["HSE06", "HISS"], "bare, it has the charge +2 across the gap, as a fixed charge or an ionised donor; with the passivant, it has the charge +1 across the gap, as a fixed charge or an ionised donor": ["r²SCAN"]}, "lowest_held_charges_as_the_Fermi_level_rises_through_that_gap": {"bare": {"HSE06": ["+2", "0"], "HISS": ["+2", "0"], "TASK": ["+2", "0"], "r²SCAN": ["+2"]}, "passivated": {"HSE06": ["+1"], "HISS": ["+1"], "r²SCAN": ["+1"]}}, "charge_transition_levels_eV": {"bare": {"+2/+1, which are never the lowest together in HSE06": {"HSE06": 3.01, "HISS": 3.62, "TASK": 2.22, "r²SCAN": 2.0}, "+2/0": {"HSE06": 2.58, "HISS": 3.16, "TASK": 1.79, "r²SCAN": 1.65}, "+1/0, which are never the lowest together in HSE06": {"HSE06": 2.15, "HISS": 2.7, "TASK": 1.35, "r²SCAN": 1.29}}, "passivated": "No deep level was found."}, "agreement_of_the_functionals": {"spread_of_the_binding_energy_at_mid-gap": "0.65 eV, or 15% of HSE06's binding energy", "all_give_the_reaction_with_the_elements_one_sign": true, "all_give_one_effect_on_the_gap": false}, "bare_at_mid-gap_in_HSE06": [{"charge": "+2", "net_spin_moment_mu_B": 0, "atoms": [{"atom": "Ga16", "bonds_angstrom": {"O62": 1.822, "O128": 1.83, "O214": 1.863, "O61": 2.016}, "bond_angles_degrees": [97.2, 106.0, 108.0, 112.5, 115.4, 115.5], "iao_charge": 1.07, "iao_charge_in_the_clean_stack": 0.98}, {"atom": "Zn48", "bonds_angstrom": {"O78": 1.929, "O125": 1.96, "O214": 1.978}, "bond_angles_degrees": [101.2, 118.9, 135.0], "iao_charge": 1.51, "iao_charge_in_the_clean_stack": 1.51}, {"atom": "In27", "bonds_angstrom": {"O89": 2.081, "O192": 2.163, "O225": 2.227, "O232": 2.271, "O221": 2.309, "O121": 2.345}, "iao_charge": 1.19, "iao_charge_in_the_clean_stack": 1.17}, {"atom": "Ga7", "bonds_angstrom": {"O189": 1.862, "O208": 1.866, "O214": 1.866, "O69": 1.884}, "bond_angles_degrees": [99.7, 102.9, 104.8, 108.6, 112.5, 125.5], "iao_charge": 1.07, "iao_charge_in_the_clean_stack": 1.09}, {"atom": "O68", "bonds_angstrom": {"Zn60": 1.964, "In40": 2.019, "In38": 2.067}, "bond_angles_degrees": [95.5, 101.2, 117.7], "iao_charge": -0.97, "iao_charge_in_the_clean_stack": -0.93}, {"atom": "Zn54", "bonds_angstrom": {"O62": 1.901, "O108": 2.0, "O205": 2.114, "O224": 2.127}, "bond_angles_degrees": [85.2, 93.7, 97.6, 120.1, 127.3, 134.3], "iao_charge": 1.52, "iao_charge_in_the_clean_stack": 1.52}, {"atom": "O61", "bonds_angstrom": {"Ga14": 1.872, "Ga11": 1.964, "Ga16": 2.016}, "bond_angles_degrees": [110.3, 118.8, 125.8], "iao_charge": -0.79, "iao_charge_in_the_clean_stack": -0.92}, {"atom": "Zn60", "bonds_angstrom": {"O106": 1.914, "O68": 1.964, "O88": 2.002, "O98": 2.061}, "bond_angles_degrees": [84.3, 88.9, 106.6, 109.5, 118.8, 142.7], "iao_charge": 1.49, "iao_charge_in_the_clean_stack": 1.5}], "distances_across_the_defect_angstrom": {"Ga16–Zn48": 3.42, "Zn48–In27": 4.22, "Ga16–In27": 5.2}, "new_bonds_angstrom": {"Ga16–O61": 2.02, "Zn54–O108": 2.0}, "broken_bonds_angstrom": {"Ga7–O68": 2.78, "Zn54–O61": 2.86, "Zn60–O62": 2.99}, "largest_move_of_a_host_atom_angstrom": {"within 5 Å": 1.34, "beyond": 0.89}, "included_correction_for_periodic_images_eV": 0.23}], "passivated_in_HSE06": [{"charge": "+1", "net_spin_moment_mu_B": 0, "atoms": [{"atom": "F246", "bonds_angstrom": {"Ga16": 1.911, "In27": 2.203}, "bond_angles_degrees": [154.3], "iao_charge": -0.52}], "new_bonds_angstrom": {"Ga16–F246": 1.91, "In27–F246": 2.2, "Zn48–O114": 2.21}, "largest_move_of_a_host_atom_angstrom": {"within 5 Å": 0.59, "beyond": 0.17}, "included_correction_for_periodic_images_eV": 0.07, "near_atoms_angstrom": {"F246": [0.0, 0.0, 0.0], "Ga16": [-0.54, -1.75, 0.55], "In27": [-0.2, 1.87, -1.15], "Zn48": [2.35, -1.01, 0.19], "O128": [-1.2, -1.24, 2.17], "O214": [1.15, -2.41, 0.79], "O225": [-1.84, 0.46, -2.13], "O125": [2.23, -0.63, -1.7], "O221": [0.34, 2.73, 0.97], "O121": [-1.99, 2.38, 0.16], "O62": [-1.86, -2.5, -0.43], "Ga9": [-1.34, 2.07, 1.99], "Zn58": [2.23, 2.13, 0.89], "O192": [1.95, 2.36, -1.14], "O78": [3.22, 0.49, 1.01], "Zn45": [-2.98, -1.13, -1.44], "O232": [0.45, 1.42, -3.25]}}], "charges_tried_and_not_held_with_the_passivant": {"r²SCAN": {"+3": "a hole lay in the stack's own filled states, wholly or in part", "+2": "the charge or a change of bonds went elsewhere in the stack", "0": "an electron lay in the stack's own empty states, wholly or in part"}}, "run_times": ["r²SCAN relaxation in our DFT code, 49 runs (244 to 246 atoms): 90 to 1,285 s each on 16 vCPUs (AMD EPYC, Intel Xeon).", "search of the defect's forms with the learned potential PET-MAD, 6 runs (244 to 246 atoms): 259 to 525 s each on 16 vCPUs (AMD EPYC).", "r²SCAN single point with a search for lower states in our DFT code, 9 runs (244 to 246 atoms): 126 to 448 s each on 16 vCPUs (AMD EPYC, Intel Xeon).", "r²SCAN rough single points on the proposed forms in our DFT code, 12 runs (244 to 246 atoms): 40 to 151 s each on 16 vCPUs (AMD EPYC, Intel Xeon).", "relaxations with a learned potential, and not DFT, 14 runs (244 to 246 atoms): 5 to 21 s each on one shared H100.", "HSE06 relaxation in our DFT code, 8 runs (244 to 246 atoms): 17 to 41 s each on one H200.", "HSE06 single point with a search for lower states in our DFT code, 7 runs (244 to 246 atoms): 33 to 58 s each on one H200.", "HSE06 single point with a search for lower states in our DFT code, 2 runs (244 atoms): 35 to 36 s each on one H100.", "HISS single point with a search for lower states in our DFT code (244 atoms): 50 s on one H100.", "HISS single point with a search for lower states in our DFT code, 4 runs (244 to 245 atoms): 59 to 73 s each on one H200.", "TASK single point with a search for lower states in our DFT code (244 atoms): 13 s on one H100.", "TASK single point with a search for lower states in our DFT code, 3 runs (244 to 245 atoms): 119 to 275 s each on 16 vCPUs (AMD EPYC, Intel Xeon).", "HSE06 relaxation in our DFT code, 2 runs (246 atoms): 17 to 43 s each on one H100."]}